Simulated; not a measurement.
{"formula": "InPO4", "space_group": "Cmcm", "property": "point defect", "of": {"defect": "Mg on In's site"}, "method": {"name": "r²SCAN supercell at one k-point, searched from several starting structures in PBEsol, relaxed in VASP, given its energies by single points in our DFT code, corrected for its size, and set against HSE06's band edges", "program": "VASP 6.6.1 for the supercells' structures, with our DFT code for their energies, our DFT code for the band edges and the permittivity, and pydefect 0.10.1 for the correction", "known_error": "Twenty-four acceptors' levels were 0.26 eV from measured ones on average, and mostly too deep, and localised holes were up to 0.8 eV too deep; formation energies were 0.5 eV off for Schottky and Frenkel pairs, nearly all in halides, and a like calculation of neutral oxygen vacancies was 0.8 eV off. All those tests but the oxygen vacancies' had VASP's energies for the supercells, and not our DFT code's. The cells weren't relaxed again in our DFT code, which would usually change the energies only slightly. A capture's relaxation and emission peak are more sensitive to that."}, "notes": ["Charges from +1 to −1 were calculated, in a supercell of 96 atoms whose images lie 10.7 Å apart. There, at one mean-value k-point, away from Γ, VASP relaxed nine defect structures with PBEsol, and then, with r²SCAN, the best at each charge that the defect held. A relaxation stops, often at its first step in the second functional, once it is predicted to gain under 4 meV more in the first or 8 meV in the second, and that gain is counted. One that runs out of steps may have up to 50 meV left. The size correction (after Kumagai and Oba) uses a static permittivity of 6.1 to 11.8 by axis.", "The remaining notes are on the crystal's structure and ground state.", "The gap in r²SCAN is typically 20 to 30% too narrow, by our tests."], "caution": "Some of these results are doubtful; see the notes after them.", "structure": {"cell": {"a": 5.334, "b": 8.029, "c": 6.813}, "sites": [["In", "4a", 0, 0, 0], ["P", "4c", 0, 0.3528, 0.25], ["O", "8f", 0, 0.2537, 0.0609], ["O", "8g", 0.239, 0.4666, 0.25]], "relaxed_in": "r²SCAN", "starting_structure": "a measured one from the Crystallography Open Database"}, "values": {"host_band_gap_eV": 4.46, "stable_charges": [0, -1], "further_charges_may_be_stable": true, "transition_levels": [{"charges": "0/-1", "above_valence_band_eV": 1.52, "below_conduction_band_eV": 2.94, "kind": "hole localised at the defect"}], "formation_energy_with_fermi_level_at_valence_band_top_eV": {"+1": null, "0": 1.33, "-1": 2.85}, "formation_energy_with_fermi_level_in_mid_gap_eV": 0.62, "growth_for_these_energies": {"favours_the_defect": "most", "chemical_potentials_from_elements_at_0_K_eV": {"Mg": -6.06, "In": -3.78}, "in_equilibrium_with": ["O₂ gas at 1000 K and 1 bar", "solid Mg₂P₂O₇ from the Materials Project"]}, "unpaired_electrons": {"0": 1, "-1": 0}, "capture_of_a_carrier": {"charge_before": 0, "captures": "electron", "zero_phonon_line_eV": 2.94, "relaxation_energy_eV": 1.44, "mean_phonon_energy_meV": 92, "huang_rhys_factor": 15.7, "classical_barrier_to_nonradiative_capture_eV": 0.39, "emission_peak_if_radiative_eV": 1.5, "emission_width_at_300_K_eV": 0.88}}, "ground_state": {"method": "r²SCAN", "program": "our DFT code", "energy_above_hull_meV_per_atom": 0, "magnetic_order": "none"}, "notes_on_the_results": {"notes": ["Aligned by the mean electrostatic potential, HSE06's valence-band top lies 0.84 eV below r²SCAN's, and its conduction-band bottom 0.30 eV above r²SCAN's, whose gap is 3.32 eV with the supercell's settings. Unless it is said below, a deep level stays put while those edges move, so its depth changes by that edge's shift.", "The formation energies and levels are from single points in our DFT code with r²SCAN, at the same k-point, on the structures that VASP relaxed: the perfect cell's and the defect's at charges of +1, 0 and −1, and also as the trapped hole distorts it. The elements' energies are our DFT code's too, as the chemical potentials are. The structures, the spins, the orbitals that decide which states count and the relaxation that follows a capture are VASP's. So are r²SCAN's own gap and band edges above, and the energy by which the perfect crystal traps a carrier, which therefore compares only roughly with the energies here.", "At the level (0/−1) the hole is localised on a single O (one with 1 Mg and 1 P neighbours). Its energy is taken from the orbital that it empties, in the distorted cell with that orbital filled, since r²SCAN would spread it out, and moves with the valence-band top from r²SCAN to HSE06. It isn't known whether the defect can turn positive, since no starting structure put a second hole into the first one's distortion.", "At a charge of −1, it has 6 O at 2.00 to 2.19 Å, where In had 6 O at 2.08 to 2.22 Å. At a charge of 0 the defect has the localised hole. 77% of its orbital is on one O. The O's bond to P, of 1.49 Å, lengthens by 0.11 Å, and its bond to Mg, of 2.00 Å, lengthens by 0.18 Å.", "At a charge of 0 the defect can capture an electron from the conduction-band bottom, which frees 2.94 eV. The atoms then move, by 2.5 amu^½ Å in mass-weighted distance, and give 1.44 eV to phonons, so the emission peaks at 1.50 eV. Of that relaxation, 0.38 eV is the correction for the cell's size, mostly for the ions' polarisation beyond it. The motion and its forces are only those within the cell. By the forces that set off that motion, the phonons' mean energy is 92 meV, and so the Huang–Rhys factor is 16. That makes the band 0.85 eV wide at half its height in the cold, and 0.88 eV at 300 K. The two states' parabolas cross 0.39 eV up, which is the classical barrier to capture without light. Any error in HSE06's gap passes into these energies. Stiff modes rule the phonons' mean energy, so the Huang–Rhys factor is a lower bound. In our tests in GaN, this method's emission peaks were 0.15 to 0.9 eV too low.", "By this method a hole also traps itself in the perfect crystal, by 0.65 eV, so no more than the rest of its depth binds it to the defect.", "O₂ is taken as no richer than at 1000 K and 1 bar, and all else is at 0 K. With the Fermi level less than 1.61 eV below the conduction-band bottom its energy is below zero, so it would form until it had pushed the Fermi level back.", "Only the nearest neighbours are listed, so longer bonds may be left out. HSE06 often makes so wide a gap too narrow, by a few tenths of an eV or, in the widest, by over 2 eV, so levels may lie further from one edge or both than is given, and one just inside the true gap may be missed. The edges' error also passes into the formation energies of charged states, and of those with a shallow or localised carrier.", "With two or more holes, this defect may have a lower structure than the search found, since two O atoms can then bond, and not every pair was tried. So the values that this is likeliest to change aren't given, and the others are for the structures that were found."]}, "run_times": {"this_property": ["Our DFT code, r²SCAN single point, 6 runs: from 4 s (12 atoms, 60 k-points) to 56 s (96 atoms, 1 k-point, spin-polarised) on 4 vCPUs, summing to 3.0 min.", "Our DFT code, HSE06 single point with band energies (12 atoms, 48 k-points, bands at 1 k-point): 19 s on 16 vCPUs (AMD EPYC).", "Our DFT code, r²SCAN single point with band energies, 2 runs (12 atoms, 180 k-points): 6 s (bands at 4 k-points) and 12 s (bands at 18 k-points) on 4 vCPUs.", "Our DFT code, r²SCAN DFPT Γ-point phonons, permittivity and Born charges with their ground state (12 atoms, 60 k-points, further k-points of its own for the field's response): 15 s on 16 vCPUs (AMD EPYC).", "pydefect, finite-size charge corrections, 17 runs: 2 to 5 s each on 4 vCPUs (AMD EPYC), summing to 49 s.", "Its runs, timed or not, include those on the perfect crystal, and any on an element, but not those behind its hull of competing phases."]}}